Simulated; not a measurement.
{"film": "amorphous Si₂N₂O", "guest": "In", "charge": "+1", "method": "Plane-wave PAW DFT in our DFT code, at Γ, in fixed periodic cells with one added atom of the guest. Many starts were proposed by a learned potential, and r²SCAN found every structure here, with a cutoff of 330 eV, coarse grids and a held total spin. Energies are single points at those structures, with a free spin and the program's search for lower electronic states, in r²SCAN, r²SCAN+rVV10 and PBEsol at 570 eV, and in HSE06 and DD-PBE0 at 510 eV. (The cutoffs are smooth, and the program's warnings quote their upper ends, 10% higher.) Another method may prefer another site, spin or path than r²SCAN's. DD-PBE0 is PBE0 with 1/ε∞ of exact exchange, here 0.3. A full shell with a wide gap was tested for a magnetic state only in r²SCAN. There is no spin–orbit coupling, and no thermal or zero-point term. A cell's highest filled and lowest empty Kohn–Sham levels are given where they lie at the guest, shifted for its images, which can put them outside the gap.", "cells": "The film is modelled by 6 periodic cells, with no surface, which were chosen from 32 for a low energy, a wide gap and few dangling bonds. First the learned potential PET-MAD-S 1.6 quenched 1 from the melt at a median rate of about 60 K/ps, with springs to keep hot anions from pairing; learned NEP potentials quenched 5 from the melt at a median rate of about 4 K/ps and a chosen density, with springs against gas molecules, and the learned PET-MAD-S 1.6 annealed those. r²SCAN, in an earlier build of our DFT code, then aged each by keeping whichever of over 100 local disturbances lowered it, and r²SCAN+rVV10 relaxed it to zero stress. This record uses 3 of them.", "check_against_measurements": "This film and charge haven't been checked. In the method's main check, which it missed, singly charged ions' barriers in SiO₂ and As₂Se₃ were about a quarter too low. Six looser comparisons were from 56% too low to 31% too high, and four disputed or doubtful measurements were missed by factors of 2 to 9.", "known_errors": "Cells' barriers scatter by a median 21% of their mean. A missed chain leaves a barrier too high, and a missed site too low. Searched twice as hard from another seed, 11 barriers under 2.8 eV moved by a mean of 7% (37% at worst). Higher ones are usually too high: 11 moved by a mean of 12% (39% at worst), mostly downwards. The RPA, at r²SCAN's structures, differed from 113 full shells' barriers by a mean of 4%, and VASP's r²SCAN from 14 barriers by 1%. In cells four times as large, 9 barriers at charge +1 moved by a mean of 1.4%, and 3 other saddles weren't found again. Real films have rarer and deeper traps, and other defects, than a few small cells do.", "film_alone": {"atoms_in_a_cell": {"N": 44, "O": 22, "Si": 44}, "density_g_per_cm3": 2.84, "r²SCAN_permittivity_at_Γ_as_a_median_of_three_cells": {"static": 6.3, "optical": 3.3}, "gap_at_Γ_eV": {"r²SCAN": 3.74, "r²SCAN+rVV10": 3.68, "PBEsol": 3.19, "HSE06": 4.68, "DD-PBE0": 5.89}, "flaws_summed_over_these_cells": {"O with 3 bonds": 1, "Si with 5 bonds": 1, "N with 4 bonds": 1, "N with 2 bonds": 1}}, "definitions": "A cell's barrier is the highest top on the lowest chain of hops found that takes the guest from its lowest site to a site at least 10 Å away, and counts from the lowest site. The search, in r²SCAN, pulled the guest from the low sites in many directions, ran elastic bands between some of them, converged the saddles that mattered, and relaxed to both sides of each. The other methods were run only at the first site and r²SCAN's one or two highest tops, so they can miss their own highest. It's that atom's own barrier, with no field and no other defect. The charge is the whole cell's, and the barrier has no correction for its images. The film's strain energy is that of its atoms as they stand, with the guest taken away, over the untouched film. Its lasting change compares the last site with the first, each emptied and relaxed. Two of the film's atoms count as bonded up to 0.33 Å over their covalent radii's sum, unless both are Si, Ge, B or P and they share two or more N, O or C neighbours. A bond is listed as broken or made only if their distance also changes by over 0.5 Å, and a metal's contacts with metals, Si or Ge aren't listed.", "this_charge's_mean_energy_over_the_stablest_at_mid-gap_eV": {"r²SCAN": 0.0, "HSE06": 0.0}, "mean_barrier_eV": {"r²SCAN": 4.43, "r²SCAN+rVV10": 4.45, "PBEsol": 4.24, "HSE06": 4.42, "DD-PBE0": 4.39}, "methods_spread_percent_of_r²SCAN's": 5, "methods_agree_on_the_cells'_order": true, "rates": {"about": "log₁₀ of the rate a second of such a move, from each method's mean barrier, with an assumed prefactor of 10¹³ a second, no field, and the film and the charge unchanged. An error of 0.2 eV is 1.5 powers of ten at 400 °C.", "100 °C": {"r²SCAN": -46.8, "r²SCAN+rVV10": -47.1, "PBEsol": -44.3, "HSE06": -46.7, "DD-PBE0": -46.3, "r²SCAN's_slowest_and_fastest_cells": [-59.6, -39.7]}, "400 °C": {"r²SCAN": -20.2, "r²SCAN+rVV10": -20.3, "PBEsol": -18.7, "HSE06": -20.1, "DD-PBE0": -19.9, "r²SCAN's_slowest_and_fastest_cells": [-27.2, -16.2]}}, "by_cell": {"cell 1": {"search": "14 paths that a learned potential proposed, 261 pulls and 14 bands met 47 sites and 31 converged saddles, in 8,721 force calls, of which the last 4,688 gained little or nothing.", "barrier_eV": {"r²SCAN": 3.9, "r²SCAN+rVV10": 3.95, "PBEsol": 3.66, "HSE06": 3.85, "DD-PBE0": 3.82}, "r²SCAN": {"lowest_site": {"film's_bonds_changed": "none", "neighbours_Å": "O 2.56, O 2.60, O 2.61", "guest's_Bader_charge_e": 0.88, "cell's_moment_μB": 0, "film's_strain_energy_eV": 0.24, "atoms_within_3.6_Å_of_the_guest_xyz": "O -1.64 1.91 0.48; O 0.21 -1.54 -2.08; O -1.23 -1.87 1.33; Si -0.95 2.69 1.76; N -2.50 -1.93 -1.13; O 0.36 2.16 2.57; O -0.45 2.95 -1.63; N 3.20 0.72 -0.97; O 2.79 1.02 1.72; Si 1.52 -2.50 -1.80; N 1.44 -3.15 -0.24; Si 2.95 1.82 0.34; N -3.49 0.16 0.31; N 1.81 3.02 -0.18; Si -1.27 -2.17 -2.48; N 1.19 -2.08 2.63"}, "highest_top": {"distance_from_the_lowest_site_Å": 4.0, "film's_bonds_changed_since_then": {"broken": {"Si–N": 1}}, "neighbours_Å": "O 2.07, N 2.26, Si 2.41, N 2.43", "guest's_Bader_charge_e": 0.99, "cell's_moment_μB": 0, "highest_filled_level": {"over_the_film's_valence_edge_eV": 0.24, "share_on_the_guest": 0.21}, "lowest_empty_level": {"over_the_film's_valence_edge_eV": 2.89, "share_on_the_guest": 0.29}, "film's_strain_energy_eV": 3.52, "atoms_within_3.6_Å_of_the_guest_xyz": "O 0.03 -0.70 1.95; N -2.00 -1.04 0.12; Si -0.99 0.63 -2.11; N 2.10 0.03 -1.23; Si -1.57 -1.45 1.67; O 1.72 2.19 0.24; Si 1.73 1.80 -1.39; N 0.33 1.63 -2.44; Si -3.00 0.25 -0.15; Si 1.45 -1.59 2.13; N -2.40 1.38 -1.45; Si 3.22 -0.37 0.11; N 1.59 -2.81 0.90; O -1.21 -0.66 -3.07; N 2.81 -0.69 1.77; N -3.06 1.10 1.36"}, "hops": [{"top_eV": 3.9, "neighbours_at_the_top_Å": "O 2.07, N 2.26, Si 2.41, N 2.43", "next_site_eV": 1.71, "neighbours_there_Å": "N 2.38, O 2.62, O 2.64, N 2.71, Si 2.97", "guest_moves_Å": 6.0, "film's_largest_move_Å": 0.2}, {"top_eV": 3.83, "neighbours_at_the_top_Å": "N 2.39, O 2.45, O 2.50, Si 2.76, Si 2.86", "next_site_eV": 1.1, "neighbours_there_Å": "O 2.56, N 2.66", "guest_moves_Å": 5.0, "film's_largest_move_Å": 0.3, "lesser_sites_passed": 1}, {"top_eV": 1.77, "neighbours_at_the_top_Å": "O 2.24, O 2.48, N 2.60, O 2.63", "next_site_eV": 0.0, "neighbours_there_Å": "O 2.56, O 2.60, O 2.61", "guest_moves_Å": 4.1, "film's_largest_move_Å": 0.2}], "film's_bonds_changed_at_the_end": "none", "lasting_change_in_the_film_eV": 0.0}}, "cell 2": {"search": "6 paths that a learned potential proposed, 264 pulls and 8 bands met 25 sites and 14 converged saddles, in 7,947 force calls, of which the last 4,665 gained little or nothing.", "barrier_eV": {"r²SCAN": 4.01, "r²SCAN+rVV10": 4.04, "PBEsol": 3.87, "HSE06": 3.99, "DD-PBE0": 3.96}, "r²SCAN": {"lowest_site": {"film's_bonds_changed": "none", "neighbours_Å": "O 2.35, O 2.46", "guest's_Bader_charge_e": 0.86, "cell's_moment_μB": 0, "highest_filled_level": {"over_the_film's_valence_edge_eV": 0.06, "share_on_the_guest": 0.48}, "film's_strain_energy_eV": 0.37, "atoms_within_3.6_Å_of_the_guest_xyz": "O 0.93 -0.43 -2.11; O 0.78 -2.09 1.06; N -1.13 2.47 -0.33; N -2.82 0.00 -1.22; O 2.16 2.12 0.61; Si -2.62 1.65 -0.82; Si 2.44 -1.97 0.85; N 0.32 2.35 2.37; N 3.09 -1.19 -0.51; Si -0.86 3.00 1.30; N -2.65 -1.42 1.59; Si 2.80 -0.42 -2.04; N 2.69 1.41 -1.90"}, "highest_top": {"distance_from_the_lowest_site_Å": 7.5, "film's_bonds_changed_since_then": {"broken": {"Si–N": 1}}, "neighbours_Å": "O 2.06, N 2.12, Si 2.45, N 2.72", "guest's_Bader_charge_e": 0.9, "cell's_moment_μB": 0, "highest_filled_level": {"over_the_film's_valence_edge_eV": 0.01, "share_on_the_guest": 0.28}, "lowest_empty_level": {"over_the_film's_valence_edge_eV": 1.9, "share_on_the_guest": 0.36}, "film's_strain_energy_eV": 3.24, "atoms_within_3.6_Å_of_the_guest_xyz": "O -1.95 -0.58 -0.31; N 0.57 -0.27 2.03; Si 1.57 1.89 0.01; N 2.62 0.56 0.47; Si 2.13 -0.76 1.58; Si -2.55 0.70 -1.22; N 0.99 2.30 -1.59; O 2.03 -2.14 0.67; Si -2.47 -1.80 0.65; N -1.98 2.30 -0.77; Si -0.62 -0.84 3.04; N -1.53 -1.99 2.06; Si -0.61 3.12 -1.62"}, "hops": [{"top_eV": 3.17, "neighbours_at_the_top_Å": "N 2.08, N 2.62, Si 2.65", "next_site_eV": 1.71, "neighbours_there_Å": "N 2.16, O 2.26, O 2.46, Si 2.47, N 2.67", "guest_moves_Å": 5.9, "film's_largest_move_Å": 0.7}, {"top_eV": 4.01, "neighbours_at_the_top_Å": "O 2.06, N 2.12, Si 2.45, N 2.72", "next_site_eV": 0.5, "neighbours_there_Å": "O 2.64", "guest_moves_Å": 4.1, "film's_largest_move_Å": 0.7}, {"top_eV": 2.92, "neighbours_at_the_top_Å": "O 2.31, N 2.48, N 2.60, O 2.63, Si 2.71", "next_site_eV": 0.93, "neighbours_there_Å": "O 2.56, O 2.62", "guest_moves_Å": 5.1, "film's_largest_move_Å": 0.2}], "film's_bonds_changed_at_the_end": "none", "lasting_change_in_the_film_eV": 0.0}}, "cell 3": {"search": "9 paths that a learned potential proposed, 289 pulls and 5 bands met 61 sites and 31 converged saddles, in 8,902 force calls, of which the last 4,939 gained little or nothing.", "barrier_eV": {"r²SCAN": 5.37, "r²SCAN+rVV10": 5.38, "PBEsol": 5.2, "HSE06": 5.43, "DD-PBE0": 5.39}, "r²SCAN": {"lowest_site": {"film's_bonds_changed": "none", "neighbours_Å": "N 2.56", "guest's_Bader_charge_e": 0.81, "cell's_moment_μB": 0, "lowest_empty_level": {"over_the_film's_valence_edge_eV": 2.26, "share_on_the_guest": 0.47}, "film's_strain_energy_eV": 0.21, "atoms_within_3.6_Å_of_the_guest_xyz": "N -0.61 2.48 0.19; N -1.05 -2.68 0.47; O 2.71 -1.22 0.40; O 1.79 -1.81 -1.72; O -0.68 -2.03 -2.26; Si -1.69 -2.53 -1.09; N 2.79 0.90 -1.38; Si 2.30 -0.41 -2.37; N -1.55 1.35 2.65; N -0.12 -1.29 3.11; Si -2.26 2.45 -0.54; Si -0.72 2.65 1.97; Si -1.12 -2.41 2.21; N -2.94 1.21 -1.51; Si 0.72 3.50 -0.43"}, "highest_top": {"distance_from_the_lowest_site_Å": 7.7, "film's_bonds_changed_since_then": {"broken": {"Si–N": 2}}, "neighbours_Å": "O 2.12, O 2.14, N 2.17, N 2.18, Si 2.39", "guest's_Bader_charge_e": 1.59, "cell's_moment_μB": 0, "lowest_empty_level": {"over_the_film's_valence_edge_eV": 1.28, "share_on_the_guest": 0.15}, "film's_strain_energy_eV": 8.07, "atoms_within_3.6_Å_of_the_guest_xyz": "O 0.52 -0.30 2.03; O 2.08 0.35 -0.34; N -1.72 1.30 -0.16; N -1.69 -1.32 -0.39; Si 0.08 0.18 -2.38; Si -2.62 -0.09 0.16; O -0.36 1.98 2.12; Si -0.71 0.58 2.78; Si 2.85 -1.12 -0.24; N 0.65 1.74 -2.50; Si -1.32 -2.88 0.02; O 0.27 -3.16 -0.18; N -2.27 -0.22 2.22; Si 2.24 1.60 -1.63; O -1.35 -0.06 -3.04; O 2.25 -2.16 -1.35; Si 2.05 -0.65 2.66; N 2.71 -1.63 1.41"}, "hops": [{"top_eV": 3.53, "neighbours_at_the_top_Å": "N 1.99, N 2.22, O 2.32, Si 2.37", "next_site_eV": 2.98, "neighbours_there_Å": "N 2.11, N 2.25, O 2.30, Si 2.45, O 2.48", "guest_moves_Å": 4.1, "film's_largest_move_Å": 0.7, "lesser_sites_passed": 1}, {"top_eV": 3.19, "neighbours_at_the_top_Å": "N 2.15, O 2.23, N 2.42, Si 2.49, O 2.49", "next_site_eV": 1.0, "neighbours_there_Å": "N 2.35, O 2.44, N 2.58, Si 2.96", "guest_moves_Å": 1.6, "film's_largest_move_Å": 0.7}, {"top_eV": 3.17, "neighbours_at_the_top_Å": "O 2.24, O 2.30, N 2.49, Si 2.50, O 2.57, Si 2.94", "next_site_eV": 2.86, "neighbours_there_Å": "O 2.23, O 2.23, O 2.26, N 2.26, Si 2.40, O 2.56", "guest_moves_Å": 3.1, "film's_largest_move_Å": 0.8}, {"top_eV": 5.37, "neighbours_at_the_top_Å": "O 2.12, O 2.14, N 2.17, N 2.18, Si 2.39", "next_site_eV": 3.39, "neighbours_there_Å": "N 2.01, N 2.07, O 2.12, N 2.18, O 2.50", "guest_moves_Å": 2.0, "film's_largest_move_Å": 3.5, "lesser_sites_passed": 1}, {"top_eV": 4.78, "neighbours_at_the_top_Å": "N 1.96, N 2.05, O 2.12", "next_site_eV": 0.0, "neighbours_there_Å": "N 2.56", "guest_moves_Å": 4.0, "film's_largest_move_Å": 3.5, "lesser_sites_passed": 2}], "film's_bonds_changed_at_the_end": "none", "lasting_change_in_the_film_eV": 0.0}}}, "doubts": ["Some of these results are doubtful; see the notes after them."], "notes_on_the_results": {"doubts": ["In cell 3 a clearly lower chain goes 9.5 Å, so the barrier depends much on the distance that is asked."]}, "run_times": ["further relaxations at one charge, in r²SCAN at the searches' cutoff, in our DFT code, 3 runs (111 atoms): 845 to 1,409 s each on 8 vCPUs (Intel Xeon).", "a stretch of the search for hops, in r²SCAN at the searches' cutoff, in our DFT code, 7 runs (111 atoms): 441 to 7,312 s each on 16 vCPUs (AMD EPYC, Intel Xeon).", "searches for saddles and their ends with a learned potential, and not DFT, 6 runs (111 atoms): 372 to 634 s each on one shared H100.", "saddles from proposed paths, in r²SCAN at the searches' cutoff, in our DFT code, 3 runs (111 atoms): 1,585 to 5,735 s each on 8 vCPUs (Intel Xeon).", "single points in r²SCAN, with the search for lower states, in our DFT code, 7 runs (110 to 111 atoms): 64 to 1,249 s each on 8 vCPUs (AMD EPYC, Intel Xeon).", "single points in r²SCAN, then r²SCAN+rVV10, then PBEsol, with the search for lower states, in our DFT code, 7 runs (111 atoms): 52 to 220 s each on 8 vCPUs (AMD EPYC, Intel Xeon).", "single points in HSE06, then DD-PBE0, with the search for lower states, in our DFT code, 7 runs (111 atoms): 14 to 27 s each on one H100.", "relaxations of the film with the guest taken out, in r²SCAN at the searches' cutoff, in our DFT code, 3 runs (110 atoms): 391 to 450 s each on 4 vCPUs (Intel Xeon)."]}